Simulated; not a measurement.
{"formula": "CsPbNpO6", "space_group": "Imma", "property": "refractive index and optical absorption", "method": {"name": "r²SCAN by independent particles, moved to HSE06's gap, without excitons, local fields, phonons or spin–orbit coupling", "program": "dft", "known_error": "In our tests on 54 crystals with direct gaps over 1.2 eV, it missed the refractive index measured below the gap by 3% on average, while Abbe numbers were about a quarter too high, and absorption near the edge was often only half the measured."}, "notes": ["The onsets share the error of HSE06's gap. In our three tests on gaps that end in an empty f level, HSE06 without spin–orbit coupling lay 0 to 1.1 eV above the measured optical gap.", "Coordinates of k are in the reciprocal axes of the conventional cell.", "The remaining notes are on the crystal's structure and ground state.", "The ground state's two gaps alone don't show whether spin–orbit coupling has inverted the bands.", "Where empty 5f levels set the gap, that in r²SCAN can be far narrower than a hybrid functional's, and we haven't tested it against measurement.", "With spin–orbit coupling a gap in r²SCAN is usually too narrow, unless the bands are inverted, so it needn't be nearer the real one than the gap without."], "caution": "Some of these results are doubtful; see the notes after them.", "values": {"refractive_index_at_long_wavelengths": 2.16, "electronic_permittivity": 4.65, "refractive_index_at_589_nm": 2.31, "refractive_index_at_589_nm_by_polarisation": {"along a": 2.37, "along b": 2.29, "along c": 2.27}, "birefringence_at_long_wavelengths": 0.09, "birefringence_at_589_nm": 0.099, "abbe_number": null, "onset_of_direct_absorption_at_1_per_μm_eV": 2.9, "onset_above_band_gap_eV": 0.63, "onset_of_direct_absorption_at_10_per_μm_eV": 3.18, "direct_absorption_at_589_nm_per_μm": 0, "efficiency_of_an_ideal_solar_cell_0.5_μm_thick_by_direct_absorption_percent": 5.5}, "structure": {"cell": {"a": 7.471, "b": 8.057, "c": 11.13}, "sites": [["Cs", "4e", 0, 0.25, 0.6129], ["Pb", "4c", 0.25, 0.25, 0.25], ["Np", "4a", 0, 0, 0], ["O", "4e", 0, 0.25, 0.3315], ["O", "4e", 0, 0.25, 0.9455], ["O", "16j", 0.185, 0.0512, 0.1184]], "relaxed_in": "r²SCAN", "starting_structure": "a calculated one from the Alexandria database"}, "ground_state": {"method": "r²SCAN", "program": "dft", "energy_above_hull_meV_per_atom": 72, "magnetic_order": "none"}, "notes_on_the_results": {"notes": ["Every transition is moved up by 1.04 eV, which makes the least direct gap 2.29 eV, as in HSE06. That is also its band gap, to within 0.02 eV.", "The transition across r²SCAN's least direct gap, at the zone-boundary point k = (0, 0, 1), is forbidden or nearly so: its Kane energy 2|p|²/m is under 0.01 eV. No transition at that point up to 3.0 eV higher has a mean Kane energy of 1 eV.", "Direct absorption that is under 1 per μm, but can still matter in a thick piece, begins at the least direct gap of 2.29 eV.", "Some polarisation reaches 1 per μm at 2.88 eV, and at 2.97 eV all of them do, a spread of 0.08 eV. By axis, it is first reached at 2.88 eV along a, 2.97 eV along b and 2.97 eV along c.", "Up to 9 eV, the mean ε₂, smoothed by 0.1 eV, has peaks of 5.3 at 3.6 eV, 5.1 at 6.1 eV and 4.2 at 7.3 eV.", "The mean index rises by 0.1629 from 656 to 486 nm, for an Abbe number of 8.1, which doesn't count, since the crystal absorbs at or near those wavelengths.", "Sunlight (AM1.5G) offers 9.4 mA/cm² above the band gap of 2.27 eV, of which a film 500 nm thick on a mirror, with no reflection at its front, absorbs 3.1. With only the radiative loss of a perfect absorber with that gap, a film's efficiency would be 5.5%.", "With an empty 5f shell, the real absorption can begin far under HSE06's gap. UO₃'s begins about 1 eV under it (Wei et al., Chem. Sci. 16, 6744, 2025), and uranyl salts absorb from 2.5 eV (Skrodzki et al., Sci. Rep. 8, 11629, 2018), though our HSE06 gives UO₂F₂ a gap of 5.0 eV. If p, d or f levels of Pb and Np form a band edge, spin–orbit coupling mixes them, which can brighten a weak or forbidden transition, though not one that parity forbids, and can shrink the spread between polarisations. r²SCAN misplaces the f levels of Np, so the transitions from or to them are unreliable.", "Spin–orbit coupling, which is left out, narrows the least direct gap by 0.21 eV, and may move the onsets by as much. The absorption at 589 nm could then be much stronger."]}, "run_times": {"this_property": ["HSE06 single point with band energies (18 atoms, 48 k-points, bands at 6 k-points): 3.5 min on 16 vCPUs (Intel Xeon).", "r²SCAN single point with independent-particle optics, 2 runs (18 atoms, 48 k-points): 41 s (1 k-point for the optics, 49 empty bands) and 8.7 min (90 empty bands, k·p interpolation between the k-points) on 4 vCPUs (Intel Xeon).", "Together these used 93 vCPU-minutes."]}}